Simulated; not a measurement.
{"formula": "Nb3Al", "space_group": "Pm-3n", "property": "vacancy", "of": {"defect": "Al vacancy", "charge": 0}, "method": {"name": "r²SCAN supercell, relaxed in a fixed cell", "program": "dft", "known_error": "In 25 pure metals the vacancy's energy was 0.3 eV from the measured one on average and up to 1.1 eV off; no alloy or metallic compound was checked, and of magnetic compounds only two oxides, whose O vacancies were 0.3 and 0.9 eV too high."}, "notes": ["It is in a supercell of 64 atoms that repeats every 10.4 Å.", "In the compound the chemical potential of Al is at most its element's, and wherever it is lower, the vacancy costs less by as much."], "values": {"formation_energy_with_its_atom_put_in_its_element_eV": 4.01, "the_same_with_no_atom_moved_eV": 4.05, "element_as": "fcc Al (space group Fm-3m)", "change_of_net_moment_muB": 0.0}, "structure": {"cell": {"a": 5.184}, "sites": [["Nb", "6c", 0.25, 0, 0.5], ["Al", "2a", 0, 0, 0]], "relaxed_in": "r²SCAN", "starting_structure": "a calculated one from the Materials Project"}, "ground_state": {"method": "r²SCAN", "program": "dft", "energy_above_hull_meV_per_atom": 37, "magnetic_order": "none"}, "notes_on_the_results": {"notes": ["Relaxing moves the nearest atoms: 12 Nb by 0.02 Å outwards on average.", "A learned potential (PET-OMat) gave DFT its first guess, and found no other low minimum by pushing the atoms around this vacancy."]}, "run_times": {"this_property": ["The learned potential PET-OMat, relaxations of a supercell with a vacancy (63 atoms, 1 defect position): 30 s on 16 vCPUs (AMD EPYC).", "r²SCAN relaxation in a fixed cell, 2 runs (3×3×3 k-mesh): 18 s (64 atoms, 4 steps) and 25 s (63 atoms, 5 steps) on 16 vCPUs (AMD EPYC).", "r²SCAN single point, 4 runs (63 atoms): from 12 s (3×3×3 k-mesh) to 61 s (128 k-points) on 16 vCPUs (AMD EPYC), summing to 2.2 min.", "r²SCAN single point, 2 runs (8 atoms): 4 s (6×6×6 k-mesh) and 6 s (1,024 k-points) on 4 vCPUs (AMD EPYC).", "Together these used 56 vCPU-minutes.", "Its runs, timed or not, include those on the perfect crystal, but not any shared ones behind its element's energy."]}}